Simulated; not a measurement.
{"series": "surface segregation, as the dopant changes (its sublattice: anion sites; crystal: GaAs; face: (001)-c(4×4)β; cover: none)", "what_changes": "the dopant", "about": "These values are gathered from the members' own records, and the series may have further members that aren't given here. A pair of members is compared in the methods that have both. The methods disagree on it if two put it in opposite orders, each by more than any stated margin, and it's otherwise too close to tell if one is within that margin. Signs are counted likewise. A percentage is null where the mean size is within the margin. Agreement between methods doesn't show that they're right.", "quantities": [{"quantity": "the segregation energy from a deep layer to the lowest site in the outermost layer of the atoms that it replaces, with any cover left in place, in eV", "methods_and_checks": ["Plane-wave PAW DFT on slabs in the DFT code, with no zero-point terms. The structures were relaxed with r²SCAN+rVV10, and any other method is a single point on those. This sort of step missed our check against measurements. Against 6 measured segregation enthalpies on Si(001) and Ge(001), r²SCAN+rVV10 was off by 0.29 eV on average (53% of their mean size), and too low in 4. On the same structures the error was 0.30 eV (53%) in HSE06-D3(BJ), 0.26 eV (47%) in rev-vdW-DF2, 0.28 eV (51%) in RPBE. Of 9 differences over 0.3 eV between those cases, r²SCAN+rVV10 had the right sign in 8, and was off by 0.39 eV (72%) on average. The references are all one laboratory's, from growth that may not have reached equilibrium, and no compound was checked. RPBE has no dispersion term, so can put a state that dispersion binds, as it does a large adsorbed molecule, far too high. The methods' agreement is therefore also counted without it. "], "members": [{"member": "Bi", "r²SCAN+rVV10": -1.5, "HSE06-D3(BJ)": -1.41, "rev-vdW-DF2": -1.35, "RPBE": -1.4, "ωB97M-V": -1.45}, {"member": "C", "note": "Its own record lists a doubt. The program warned of one of its states in HSE06-D3(BJ).", "r²SCAN+rVV10": 0.19, "HSE06-D3(BJ)": -0.11, "rev-vdW-DF2": 0.44, "RPBE": 0.36}, {"member": "N", "r²SCAN+rVV10": 0.98, "HSE06-D3(BJ)": 0.89, "rev-vdW-DF2": 0.97, "RPBE": 0.94, "ωB97M-V": 0.99}, {"member": "O", "note": "Its own record lists a doubt.", "r²SCAN+rVV10": 0.14, "HSE06-D3(BJ)": -0.01, "rev-vdW-DF2": 0.32, "RPBE": 0.27}, {"member": "P", "r²SCAN+rVV10": 0.39, "HSE06-D3(BJ)": 0.38, "rev-vdW-DF2": 0.41, "RPBE": 0.42, "ωB97M-V": 0.37}, {"member": "S", "note": "Its own record lists a doubt.", "r²SCAN+rVV10": 0.16, "HSE06-D3(BJ)": 0.04, "rev-vdW-DF2": 0.36, "RPBE": 0.35}, {"member": "Sb", "r²SCAN+rVV10": -0.83, "HSE06-D3(BJ)": -0.77, "rev-vdW-DF2": -0.75, "RPBE": -0.77, "ωB97M-V": -0.81}, {"member": "Se", "note": "Its own record lists a doubt.", "r²SCAN+rVV10": -0.08, "HSE06-D3(BJ)": -0.12, "rev-vdW-DF2": -0.01, "RPBE": 0.03}, {"member": "Si", "note": "The program warned of one of its states in HSE06-D3(BJ).", "r²SCAN+rVV10": -0.85, "HSE06-D3(BJ)": -1.24, "rev-vdW-DF2": -0.41, "RPBE": -0.42}, {"member": "Te", "note": "Its own record lists a doubt.", "r²SCAN+rVV10": -0.66, "HSE06-D3(BJ)": -0.65, "rev-vdW-DF2": -0.54, "RPBE": -0.51}], "agreement": {"margin": 0.03, "all methods but RPBE": {"on_each_member's_sign": {"agree": 7, "disagree": 1, "too_close_to_tell": 2}, "on_each_pair's_order": {"agree": 38, "disagree": 4, "too_close_to_tell": 3}}, "all methods": {"on_each_member's_sign": {"agree": 7, "disagree": 1, "too_close_to_tell": 2}, "on_each_pair's_order": {"agree": 38, "disagree": 4, "too_close_to_tell": 3}}, "HSE06-D3(BJ) against r²SCAN+rVV10": {"on_each_member's_sign": {"agree": 8, "disagree": 1, "too_close_to_tell": 1}, "on_each_pair's_order": {"agree": 40, "disagree": 1, "too_close_to_tell": 4}, "mean_difference": -0.094, "mean_absolute_difference_as_percent_of_the_mean_size": 21.8, "mean_absolute_difference_in_changes_between_members_as_percent_of_their_mean_size": 20.7}, "rev-vdW-DF2 against r²SCAN+rVV10": {"on_each_member's_sign": {"agree": 9, "disagree": 0, "too_close_to_tell": 1}, "on_each_pair's_order": {"agree": 40, "disagree": 1, "too_close_to_tell": 4}, "mean_difference": 0.15, "mean_absolute_difference_as_percent_of_the_mean_size": 26.3, "mean_absolute_difference_in_changes_between_members_as_percent_of_their_mean_size": 17.1}, "ωB97M-V against r²SCAN+rVV10": {"on_each_member's_sign": {"agree": 4, "disagree": 0}, "on_each_pair's_order": {"agree": 6, "disagree": 0}, "mean_difference": 0.015, "mean_absolute_difference_as_percent_of_the_mean_size": 2.7, "mean_absolute_difference_in_changes_between_members_as_percent_of_their_mean_size": 2.5}, "RPBE against r²SCAN+rVV10": {"on_each_member's_sign": {"agree": 9, "disagree": 0, "too_close_to_tell": 1}, "on_each_pair's_order": {"agree": 41, "disagree": 1, "too_close_to_tell": 3}, "mean_difference": 0.133, "mean_absolute_difference_as_percent_of_the_mean_size": 24.4, "mean_absolute_difference_in_changes_between_members_as_percent_of_their_mean_size": 15.7}}}, {"quantity": "the segregation energy from a deep layer to the lowest site in the second outermost layer of the atoms that it replaces, with any cover left in place, in eV", "methods_and_checks": ["Plane-wave PAW DFT on slabs in the DFT code, with no zero-point terms. The structures were relaxed with r²SCAN+rVV10, and any other method is a single point on those. This sort of step missed our check against measurements. Against 6 measured segregation enthalpies on Si(001) and Ge(001), r²SCAN+rVV10 was off by 0.29 eV on average (53% of their mean size), and too low in 4. On the same structures the error was 0.30 eV (53%) in HSE06-D3(BJ), 0.26 eV (47%) in rev-vdW-DF2, 0.28 eV (51%) in RPBE. Of 9 differences over 0.3 eV between those cases, r²SCAN+rVV10 had the right sign in 8, and was off by 0.39 eV (72%) on average. The references are all one laboratory's, from growth that may not have reached equilibrium, and no compound was checked. RPBE has no dispersion term, so can put a state that dispersion binds, as it does a large adsorbed molecule, far too high. The methods' agreement is therefore also counted without it. "], "members": [{"member": "Bi", "r²SCAN+rVV10": -1.03, "HSE06-D3(BJ)": -0.98, "rev-vdW-DF2": -0.96, "RPBE": -0.98, "ωB97M-V": -1.01}, {"member": "C", "note": "Its own record lists a doubt. The program warned of one of its states in HSE06-D3(BJ).", "r²SCAN+rVV10": -0.11, "HSE06-D3(BJ)": -0.36, "rev-vdW-DF2": 0.12, "RPBE": 0.06}, {"member": "N", "r²SCAN+rVV10": -0.18, "HSE06-D3(BJ)": -0.22, "rev-vdW-DF2": -0.06, "RPBE": -0.17, "ωB97M-V": -0.13}, {"member": "O", "note": "Its own record lists a doubt.", "r²SCAN+rVV10": -1.15, "HSE06-D3(BJ)": -1.32, "rev-vdW-DF2": -0.81, "RPBE": -0.96}, {"member": "P", "r²SCAN+rVV10": 0.1, "HSE06-D3(BJ)": 0.09, "rev-vdW-DF2": 0.11, "RPBE": 0.11, "ωB97M-V": 0.08}, {"member": "S", "note": "Its own record lists a doubt.", "r²SCAN+rVV10": -0.78, "HSE06-D3(BJ)": -0.93, "rev-vdW-DF2": -0.42, "RPBE": -0.51}, {"member": "Sb", "r²SCAN+rVV10": -0.5, "HSE06-D3(BJ)": -0.47, "rev-vdW-DF2": -0.47, "RPBE": -0.46, "ωB97M-V": -0.48}, {"member": "Se", "note": "Its own record lists a doubt.", "r²SCAN+rVV10": -0.86, "HSE06-D3(BJ)": -0.98, "rev-vdW-DF2": -0.55, "RPBE": -0.6}, {"member": "Si", "note": "The program warned of one of its states in HSE06-D3(BJ).", "r²SCAN+rVV10": -0.72, "HSE06-D3(BJ)": -0.92, "rev-vdW-DF2": -0.41, "RPBE": -0.39}, {"member": "Te", "note": "Its own record lists a doubt.", "r²SCAN+rVV10": -1.08, "HSE06-D3(BJ)": -1.11, "rev-vdW-DF2": -0.9, "RPBE": -0.89}], "agreement": {"margin": 0.03, "all methods but RPBE": {"on_each_member's_sign": {"agree": 9, "disagree": 1}, "on_each_pair's_order": {"agree": 36, "disagree": 6, "too_close_to_tell": 3}}, "all methods": {"on_each_member's_sign": {"agree": 9, "disagree": 1}, "on_each_pair's_order": {"agree": 36, "disagree": 6, "too_close_to_tell": 3}}, "HSE06-D3(BJ) against r²SCAN+rVV10": {"on_each_member's_sign": {"agree": 10, "disagree": 0}, "on_each_pair's_order": {"agree": 42, "disagree": 1, "too_close_to_tell": 2}, "mean_difference": -0.089, "mean_absolute_difference_as_percent_of_the_mean_size": 16.1, "mean_absolute_difference_in_changes_between_members_as_percent_of_their_mean_size": 23.7}, "rev-vdW-DF2 against r²SCAN+rVV10": {"on_each_member's_sign": {"agree": 9, "disagree": 1}, "on_each_pair's_order": {"agree": 38, "disagree": 5, "too_close_to_tell": 2}, "mean_difference": 0.196, "mean_absolute_difference_as_percent_of_the_mean_size": 30.1, "mean_absolute_difference_in_changes_between_members_as_percent_of_their_mean_size": 30.5}, "ωB97M-V against r²SCAN+rVV10": {"on_each_member's_sign": {"agree": 4, "disagree": 0}, "on_each_pair's_order": {"agree": 6, "disagree": 0}, "mean_difference": 0.0175, "mean_absolute_difference_as_percent_of_the_mean_size": 6.1, "mean_absolute_difference_in_changes_between_members_as_percent_of_their_mean_size": 5.7}, "RPBE against r²SCAN+rVV10": {"on_each_member's_sign": {"agree": 9, "disagree": 1}, "on_each_pair's_order": {"agree": 42, "disagree": 2, "too_close_to_tell": 1}, "mean_difference": 0.152, "mean_absolute_difference_as_percent_of_the_mean_size": 23.3, "mean_absolute_difference_in_changes_between_members_as_percent_of_their_mean_size": 26.6}}}]}